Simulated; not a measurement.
{"formula": "Sc10Ga3Sb3", "space_group": "P-62m", "property": "magnetic moments under pressure", "method": {"name": "r²SCAN, from cells of slightly less and more volume with the shape and atoms relaxed, at 0 K", "program": "dft", "known_error": "In our tests of r²SCAN on three strongly magnetic metals, the net moment's fall with pressure was within 12% of the measured one in two of them, but three times too small in YFe₂, and in 29 crystals whose d ln m/d ln V was 1 or more, another meta-GGA found no magnetic order in half, and typically differed by a factor of two in the rest."}, "notes": ["The values leave out spin–orbit coupling."], "caution": "The crystal's structure or ground state is in some doubt; see the notes after the results.", "values": {"log_moment_slope_with_log_volume": 11.0, "hydrostatic_bulk_modulus_GPa": 78.4}, "structure": {"cell": {"a": 8.205, "c": 6.008}, "sites": [["Sc", "3f", 0.2393, 0, 0], ["Sc", "3g", 0.7636, 0, 0.5], ["Sc", "4h", "1/3", "2/3", 0.238], ["Ga", "3f", 0.6086, 0, 0], ["Sb", "3g", 0.3977, 0, 0.5]], "relaxed_in": "r²SCAN", "starting_structure": "a calculated one, made by putting other elements into a structure from the Materials Project or the Crystallography Open Database and relaxing it with the learned potential PET-OMat"}, "ground_state": {"method": "r²SCAN", "program": "dft", "energy_above_hull_meV_per_atom": 0, "magnetic_order": "ferromagnetic", "kind_of_order_is_decided_in_this_method": false}, "notes_on_the_results": {"notes": ["With 2% less and more volume (steps of 0.02 in ln V), and the shape and atoms relaxed, in the same magnetic order, the pressure changes by +1.63 and −1.50 GPa, which is a bulk modulus of 78.4 GPa. Each 1% of volume changes a by 0.28% and c by 0.45%.", "The integral of the spin density's size, which is 0.06 μB per atom, changes by −25.17% when squeezed and by +18.91% when stretched, so d ln m/d ln V is 11.02. The net moment changes by −0.189 and +0.139 μB per formula unit.", "The remaining notes are on the crystal's structure and ground state.", "The magnetic order is undecided, since the lowest states are too close to rank with confidence. DFT often gives a metal weak moments that the real one lacks, so this one's may not be real."]}, "run_times": {"this_property": ["r²SCAN relaxation in a fixed cell, 5 runs (16 atoms, 288 k-points, spin-polarised): from 90 s (1 step) to 3.3 min (3 steps) on 16 vCPUs, summing to 11 min."]}}